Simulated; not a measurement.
{"formula": "BaAsS3", "space_group": "P2_1/c", "property": "Seebeck coefficient against doping and temperature", "of": {"carriers": "holes"}, "method": {"name": "Boltzmann equation at a constant relaxation time, on r²SCAN's bands with spin–orbit coupling and without rVV10", "program": "The DFT code and BoltzTraP2 26.3.1", "known_error": "In our only tests with gaps over 1 eV in r²SCAN, on three oxides and TiCoSb, whose gaps reach 2.2 eV, it fell short of all 14 measured coefficients, typically by a third. Our checks add no k-points between the lines that a note describes, so a value can occasionally be off by several times what they show, above all where many bands cross near an edge, as in a supercell."}, "notes": ["Each mass is that of one parabolic band with as many holes and the same conductivity or Seebeck coefficient.", "The values without an axis are for grains of all orientations side by side. In so low a symmetry the axes are the conductivity's principal ones, which are found anew at each doping and temperature.", "While one sign of carrier conducts, the coefficient depends on how the relaxation time changes with energy, and not on its length. The second set of values has scattering in proportion to the density of states, which in doped crystals missed measurements by more, nearly always falling short, and sometimes had the wrong sign.", "The highest power factor is sought among the dopings of 10¹⁷ to 10²¹ per cm³ that give the coefficient the carriers' own sign, and leave the Fermi level within 0.5 eV of the gap.", "Doping only moves the Fermi level in the static crystal's bands, which is crude at 10²¹ per cm³. Phonon drag and polarons are left out, and whether the crystal can be so doped or so heated isn't calculated.", "The remaining notes are on the crystal's structure and ground state.", "The gap in r²SCAN+rVV10 is typically 20 to 30% too narrow, by our tests."], "values": {"net_doping_per_cm3": [1e+18, 1e+19, 1e+20, 1e+21], "seebeck_coefficient_microvolt_per_K": {"300 K": [685, 487, 293, 120], "600 K": [752, 554, 355, 157], "900 K": [777, 578, 380, 178]}, "seebeck_coefficient_with_scattering_by_density_of_states_microvolt_per_K": {"300 K": [609, 411, 219, 74], "600 K": [712, 514, 317, 135], "900 K": [756, 558, 360, 167]}, "seebeck_coefficient_by_axis_microvolt_per_K": {"best conducting": {"300 K": [676, 478, 285, 111], "600 K": [741, 542, 344, 146], "900 K": [767, 568, 370, 170]}, "second": {"300 K": [694, 496, 302, 125], "600 K": [759, 561, 362, 162], "900 K": [780, 582, 383, 179]}, "third": {"300 K": [697, 499, 305, 134], "600 K": [769, 570, 372, 175], "900 K": [794, 596, 398, 197]}}, "conductivity_over_relaxation_time_1e18_per_ohm_m_s": {"300 K": [0.012, 0.12, 1.2, 9.7], "600 K": [0.0084, 0.084, 0.82, 7.2], "900 K": [0.0064, 0.063, 0.63, 5.6]}, "conductivity_over_relaxation_time_by_axis_1e18_per_ohm_m_s": {"best conducting": {"300 K": [0.019, 0.19, 1.8, 15], "600 K": [0.012, 0.12, 1.2, 10], "900 K": [0.0088, 0.088, 0.87, 7.6]}, "second": {"300 K": [0.011, 0.11, 1.1, 9.4], "600 K": [0.0083, 0.083, 0.82, 7.3], "900 K": [0.0064, 0.064, 0.64, 5.7]}, "third": {"300 K": [0.0058, 0.058, 0.57, 5.1], "600 K": [0.0046, 0.046, 0.45, 4.2], "900 K": [0.0038, 0.038, 0.37, 3.5]}}, "fermi_level_below_the_valence_band_top_eV": {"300 K": [-0.14, -0.08, -0.02, 0.06], "600 K": [-0.35, -0.23, -0.11, 0.03], "900 K": [-0.57, -0.39, -0.21, -0.01]}, "conductivity_mass_in_electron_masses": {"300 K": [2.3, 2.4, 2.4, 2.9], "600 K": [3.4, 3.4, 3.4, 3.9], "900 K": [4.4, 4.4, 4.5, 5.0]}, "seebeck_mass_in_electron_masses": {"300 K": [4.4, 4.4, 4.5, 4.5], "600 K": [3.7, 3.7, 3.7, 3.3], "900 K": [3.0, 3.0, 3.0, 2.6]}, "highest_power_factor_over_relaxation_time_1e10_W_per_m_K2_s": {"300 K": 15, "600 K": 19, "900 K": 18}, "doping_at_that_power_factor_per_cm3": {"300 K": 6e+20, "600 K": 7e+20, "900 K": 8e+20}, "seebeck_coefficient_at_that_power_factor_microvolt_per_K": {"300 K": 161, "600 K": 190, "900 K": 196}, "gap_of_these_bands_eV": 2.57}, "structure": {"cell": {"a": 6.866, "b": 7.967, "c": 11.944, "beta": 123.69}, "sites": [["Ba", "4e", 0.2004, 0.1068, 0.247], ["As", "4e", 0.1303, 0.6149, 0.0685], ["S", "4e", 0.1118, 0.1971, 0.95], ["S", "4e", 0.2972, 0.6976, 0.9698], ["S", "4e", 0.3517, 0.5114, 0.2665]], "relaxed_in": "r²SCAN+rVV10", "starting_structure": "a calculated one from the Alexandria database"}, "ground_state": {"method": "r²SCAN+rVV10", "program": "dft", "energy_above_hull_meV_per_atom": 5, "magnetic_order": "none"}, "notes_on_the_results": {"notes": ["The bands have a gap of 2.57 eV, against a gap of 2.57 eV without spin–orbit coupling.", "Within 0.3 eV of their top, the valence bands have maxima at the zone-boundary point k = (0.5, 0, −0.5) (one valley, shared by 2 bands) and at the zone-boundary point k = (0, 0.5, 0) (one valley, shared by 2 bands, 0.06 eV lower). Here k is in the reciprocal axes of the conventional cell. Valleys with a barrier of under 15 meV between them count as one. Where two bands cross, the interpolation can make the crossing look like a valley.", "The sums count the calculated bands' states within 1.2 eV of the band edges, with BoltzTraP2's limit on the Fermi function's argument (fd._FD_XMAX) set to 60. For the second set, our script finds the mean squared velocity at each energy in bins of 0.005 meV, on up to eight randomly shifted k-meshes.", "BoltzTraP2 interpolated the bands from 461 k-points that symmetry leaves distinct, and misses further points near the edges by about 1 meV. The crystal's lattice planes lie up to 9.9 Å apart, so each k-point near a band edge was put on a line of 12 across the zone, at right angles to those planes. As a check, the sums were repeated with lines of half as many, and with a Fourier series that is smoother from one line to the next, each time with other random shifts. That changes the given tables of Seebeck coefficients and conductivities by 2% or less, with a coefficient's size taken as at least 86 μV/K and at most 500."]}, "run_times": {"this_property": ["r²SCAN single point (20 atoms, 24 k-points): 16 s on 4 vCPUs (AMD EPYC).", "r²SCAN single point (20 atoms, 72 k-points): 11 s on 16 vCPUs (AMD EPYC).", "r²SCAN single point with band energies, 3 runs (20 atoms, 24 k-points): from 13 s (bands at 40 k-points) to 17 s (bands at 54 k-points) on 16 vCPUs (AMD EPYC), summing to 44 s.", "r²SCAN+SOC single point with band energies, 3 runs (20 atoms, 24 k-points): from 44 s (bands at 26 k-points) to 2.4 min (bands at 189 k-points) on 16 vCPUs (Intel Xeon), summing to 4.1 min.", "r²SCAN+SOC single point with band energies, 2 runs (20 atoms, 24 k-points): 3.0 min (bands at 137 k-points) and 3.8 min (bands at 136 k-points) on 16 vCPUs (Intel Xeon).", "BoltzTraP2, band interpolation and Boltzmann transport, 3 runs (20 atoms, 19 bands): from 10 s to 15 s (both of those: 461 irreducible k-points) on 4 vCPUs (AMD EPYC), summing to 35 s.", "BoltzTraP2, band interpolation and search for valleys (20 atoms, 19 bands, 194 irreducible k-points): 2 s on 4 vCPUs (AMD EPYC).", "Together these used 3.2 vCPU-hours."]}}